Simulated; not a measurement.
{"fragment": "O", "formula": "O", "covered_by": "CH2CHCH2*, 3 in the cell, or 2.7 a nm²", "face": "Mo(110)", "about": "Part of a network of reactions for the thermal atomic layer deposition of Mo on itself. The slab was cut from the crystal at rev-vdW-DF2's lattice (a = 3.149 Å), and is 6.7 Å thick, with its lowest 50% of atoms held. In rev-vdW-DF2's tests of this slab with Cl, CO and an adatom, a finer k-mesh than the energies' moved an energy of adsorption by up to 0.03 eV (1.5%), a wider cell (where the site was the same) by 0.02 eV (0.8%), and more held layers by 0.02 eV (0.9%), where the percentages are of those energies' mean size. ", "method": "Plane-wave PAW DFT in our DFT code. rev-vdW-DF2 made the structures and vibrations, from starts that learned potentials proposed, and r²SCAN+rVV10, optB88-vdW and RPBE are single points on those structures. optB88-vdW is close kin to rev-vdW-DF2, so their agreement shows little. RPBE has no dispersion, so it binds large fragments too weakly, to the slab and to each other. A star marks what is adsorbed. Energies are electronic, with no zero-point energy unless they say so. PET-MAD ran with D3 dispersion. The slab is Mo64, with its lowest 32 atoms held, in a cell of 1.12 nm² by 22.5 Å, with a dipole correction. Its k-mesh is 2×2 shifted for structures and 3×3 for energies, which are extrapolated from a Gaussian smearing of 0.2 eV. Each energy had a search for lower electronic states. rev-vdW-DF2's also tested for a magnet, and the other methods have spin only where it found one. In a bond or a structure the slab's atoms are marked (s) and the layer's (l), and z is from the slab's highest atom under the layer alone. Atoms count as bonded within 1.22 times the sum of their covalent radii plus 0.1 Å, and hollows of different stacking aren't told apart. Wavenumbers are with the slab held still, so by the reduced mass the stretch of a bond to one of its atoms is too low, by up to about half where that atom is much the lighter. The layer is held still too, so the stretch of a heavy atom's bond to one of its light atoms can be several times too low. The layer's copies are spectators, and whatever the equation names is added to them. Every structure has that same count, which stay whole on the slab but are arranged anew, and its energy is taken against the layer alone, as its own search arranged it, which needn't be the lowest way. What is added can squeeze the spectators into the rest of a small cell, which can cost more than on a wide face at this coverage. Only a metal atom that is added, bare or in a complex, may bond to spectators, and not if one of its ligands is their like. Any other bond to one counts as another species, and so as another step. Whether such a layer would form, or last at a process's temperature, isn't tested here.", "the_layer_alone_in_rev-vdW-DF2": {"copies_by_their_bonds": {"C to 1 Mo; C to 2 Mo; C to 3 Mo; H to 1 Mo (×2)": 2, "C to 1 Mo; C to 3 Mo (×2); H to 1 Mo (×2)": 1}}, "known_errors": ["Against 9 binding energies of H, O and small molecules on Ru, Rh and Ir, derived from measurements, the mean absolute error was 0.33 eV (29% of the mean size) in rev-vdW-DF2, 0.49 (43%) in r²SCAN+rVV10, 0.33 (29%) in optB88-vdW and 0.29 (25%) in RPBE. In rev-vdW-DF2, all of them were too strong. RPBE's error is mostly that of NH₃ and two alkanes, which it binds too weakly or not at all. In rev-vdW-DF2, 7 differences between them of over 0.2 eV (0.61 on average) were 25% off, and 100% had the right sign. So rev-vdW-DF2 missed our pass mark (0.2 eV and 25%, with differences under 50% off and 85% right in sign). Trends between faces are barely tested. No measured case had a halogen, a precursor or a large ligand, or was on Mo or a compound.", "That check is of clean faces. Among spectators only two values were checked, water's binding among O on Ru and CO's barrier to burning among O on Rh (with 0.44 of a layer, against the measured 0.5), and the mean absolute error was 0.18 eV (20% of the mean size) in rev-vdW-DF2, 0.33 (37%) in r²SCAN+rVV10, 0.18 (21%) in optB88-vdW and 0.27 (30%) in RPBE. These are too few for a pass.", "A lower arrangement may exist. A fragment that is no step's reactant has seldom had such a start.", "Of 161 random states and tops on covered faces, a search twice as long from another seed found one lower by over 0.1 eV for 29 (18%), by 1.12 eV at most, and only a higher one for 25. It found one for 1 of the 2 that had none.", "In 14 random cases with no spin in the narrower cells, VASP's r²SCAN+rVV10 gave the saddles' heights over their two ends within 0.008 eV of this program's on average (1.0% of their mean size), and 0.04 eV at worst."], "search": "The learned potential PET-MAD relaxed 72 starts, and then 32 changes to the lowest. Some were set aside, as a spectator broke up (7 starts); it bonded to a spectator (1 start). Another learned potential relaxed the lowest again. DFT relaxed 3 of the proposed structures.", "reaction": "H2O(g) → O* + H2(g)", "its_energy_eV": {"covered": {"rev-vdW-DF2": -1.85, "r²SCAN+rVV10": -1.94, "optB88-vdW": -1.95, "RPBE": -1.42, "range": "0.53 eV, 30% of their mean size (0.10 eV without RPBE)", "signs": "agree"}, "clean": {"rev-vdW-DF2": -1.82, "r²SCAN+rVV10": -1.92, "optB88-vdW": -1.91, "RPBE": -1.41}}, "rise_from_the_clean_face_eV": {"rev-vdW-DF2": -0.02, "r²SCAN+rVV10": -0.03, "optB88-vdW": -0.03, "RPBE": -0.02, "range": "0.01 eV, of values near zero (0.01 eV without RPBE)", "signs": "too near zero to tell"}, "in_rev-vdW-DF2": {"bonded": "O to 3 Mo", "bonded_on_the_clean_face": "O to 3 Mo", "bonds_to_the_slab_Å": {"O1–Mo(s)": [2.05, 2.06, 2.06]}, "bader_charge_e": -1.1, "work_function_eV": {"the_layer_alone": 3.64, "with_it": 3.66}, "wavenumbers_cm-1": "303 345 484", "to_the_nearest_spectators_Å": ["O1–H(l) 2.90", "O1–H(l) 3.09", "O1–H(l) 3.53"], "structure_Å": "O1 0.00 0.00 1.15; Mo(s) -0.33 -1.64 -0.06; Mo(s) -1.32 0.94 -0.11; Mo(s) 1.47 0.83 -0.04; H(l) -1.22 -2.36 2.32; H(l) 2.37 1.57 2.35; H(l) 2.09 -2.64 2.22"}, "run_times": ["a search for a fragment's layers with the learned potential PET-MAD (128 atoms): 2,305 s on 16 vCPUs (AMD EPYC).", "anneals by molecular dynamics, and relaxations with a learned potential, and not DFT (88 atoms): 115 s on one shared H100.", "relaxations with a learned potential, and not DFT, 2 runs (88 to 89 atoms): 1 s each on one shared H100.", "rev-vdW-DF2 relaxation of a slab in our DFT code, 7 runs (88 to 89 atoms): 65 to 165 s each on 16 vCPUs (AMD EPYC, Intel Xeon).", "rev-vdW-DF2 single point on a slab in our DFT code, with a search for lower electronic states, 4 runs (88 to 89 atoms): 32 to 368 s each on 16 vCPUs (AMD EPYC).", "a search for a fragment's poses with the learned potential PET-MAD (65 atoms): 39 s on 16 vCPUs (AMD EPYC).", "a search for a fragment's poses among spectators with the learned potential PET-MAD (89 atoms): 769 s on 16 vCPUs (Intel Xeon).", "r²SCAN+rVV10 single point on a slab in our DFT code, with a search for lower electronic states, 2 runs (88 to 89 atoms): 117 to 466 s each on 16 vCPUs (AMD EPYC, Intel Xeon).", "optB88-vdW single point on a slab in our DFT code, with a search for lower electronic states, 2 runs (88 to 89 atoms): 44 to 167 s each on 16 vCPUs (AMD EPYC, Intel Xeon).", "RPBE single point on a slab in our DFT code, with a search for lower electronic states, 2 runs (88 to 89 atoms): 41 to 57 s each on 16 vCPUs (AMD EPYC).", "rev-vdW-DF2 force constants of an adsorbate by finite differences in our DFT code (89 atoms): 145 s on 16 vCPUs (Intel Xeon)."]}